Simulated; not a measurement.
{"formula": "CaMg5Ni2", "space_group": "Immm", "property": "Bader charges", "method": {"name": "r²SCAN, with Bader's analysis of the density", "program": "our DFT code", "known_error": "In our tests on over 100 crystals, our DFT code's and VASP's mean charges of an element differed by 0.01 e in the median, and by about 0.3 e at most, in perchlorates, where our DFT code's match a calculation with all the electrons."}, "notes": ["A Bader charge is not an oxidation state: in a salt it's usually smaller, and in an alloy it also counts how the atoms share the space.", "Our own script averages the atoms' charges, and gives any maximum of the density on a bond between two like atoms of a non-metal or metalloid to those atoms.", "Electrons between the atoms, as in an electride, count as an atom's unless the density has a maximum there."], "values": {"mean_charges_e": {"Ca": 1.37, "Mg": 1.17, "Ni": -3.62}, "mean_basin_volumes_Å3": {"Ca": 16.5, "Mg": 10.8, "Ni": 47.5}}, "structure": {"cell": {"a": 4.207, "b": 7.976, "c": 9.855}, "sites": [["Ca", "2a", 0, 0, 0], ["Mg", "2d", 0.5, 0, 0.5], ["Mg", "8l", 0, 0.1845, 0.3333], ["Ni", "4j", 0.5, 0, 0.2433]], "relaxed_in": "r²SCAN", "starting_structure": "a calculated one from the Alexandria database"}, "ground_state": {"method": "r²SCAN", "program": "our DFT code", "energy_above_hull_meV_per_atom": 96, "magnetic_order": "none"}, "run_times": {"this_property": ["Our DFT code, r²SCAN single point with Bader charges (8 atoms, 540 k-points): 23 s on 4 vCPUs (AMD EPYC)."]}}